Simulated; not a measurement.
{"formula": "Mn(SO2)2(AsF6)2", "space_group": "Fdd2", "property": "band gap and magnetic moments under pressure", "method": {"name": "r²SCAN+U (U = 1.7 eV on Mn), from cells of slightly less and more volume with the shape and atoms relaxed, at 0 K", "program": "dft", "known_error": "In our tests of r²SCAN on nine mostly stiff crystals without moments, the gap's dE/d ln V was on average 1.0 eV from the measured one and its dE/dP 7 meV per GPa, though a soft crystal's error per GPa can be many times that, and those tests say nothing of a magnet's slopes."}, "notes": ["The remaining notes are on the crystal's structure and ground state.", "In our tests on five chlorides and bromides, the gap in r²SCAN with a U was up to 1.5 eV too narrow. We have tested no fluoride, whose gap may be several eV too narrow.", "r²SCAN+U can choose the wrong magnetic order, or give one to a crystal that really has none."], "structure": {"cell": {"a": 15.06, "b": 18.086, "c": 9.063}, "sites": [["Mn", "8a", 0, 0, 0.0061], ["As", "16b", 0.0893, 0.1927, 0.946], ["S", "16b", 0.0943, 0.1536, 0.4628], ["O", "16b", 0.0649, 0.1054, 0.3477], ["O", "16b", 0.0871, 0.4571, 0.6728], ["F", "16b", 0.0033, 0.2031, 0.0699], ["F", "16b", 0.0168, 0.1834, 0.802], ["F", "16b", 0.0708, 0.4278, 0.0846], ["F", "16b", 0.0838, 0.0951, 0.9812], ["F", "16b", 0.0854, 0.4486, 0.3491], ["F", "16b", 0.0964, 0.2873, 0.9234]], "relaxed_in": "r²SCAN+U (U = 1.7 eV on Mn)", "starting_structure": "a measured one from the Crystallography Open Database"}, "values": {"gap_slope_with_pressure_meV_per_GPa": 182, "gap_slope_with_log_volume_eV": -1.77, "least_direct_gap_slope_with_log_volume_eV": -1.8, "log_moment_slope_with_log_volume": 0.0, "hydrostatic_bulk_modulus_GPa": 9.7}, "ground_state": {"method": "r²SCAN+U", "program": "dft", "energy_above_hull_meV_per_atom": 27, "band_gap_eV": 3.02, "magnetic_order": "antiferromagnetic"}, "notes_on_the_results": {"notes": ["With 2% less and more volume (steps of 0.02 in ln V), and the shape and atoms relaxed, in the same magnetic order, the pressure changes by +0.21 and −0.18 GPa, which is a bulk modulus of 9.7 GPa. Each 1% of volume changes a by 0.04%, b by 0.02% and c by 0.93%.", "The r²SCAN+U gap changes by +36 meV when squeezed and by −34 meV when stretched, so dE/d ln V is −1.77 eV and dE/dP is 182.0 meV per GPa.", "The least direct gap changes by +38 meV when squeezed and by −34 meV when stretched, so its dE/d ln V is −1.80 eV and its dE/dP is 185.2 meV per GPa.", "The integral of the spin density's size, which is 0.24 μB per atom, changes by 0.00% when squeezed and by 0.00% when stretched, so d ln m/d ln V is 0.00."]}, "run_times": {"this_property": ["r²SCAN+U relaxation in a fixed cell, 8 runs (42 atoms, 60 k-points, spin-polarised): from 92 s (2 steps) to 3.6 min (6 steps) on 16 vCPUs (AMD EPYC), summing to 20 min.", "r²SCAN+U single point with band energies, 3 runs (42 atoms, 60 k-points, spin-polarised): from 60 s to 64 s (both of those: bands at 14 k-points) on 16 vCPUs (AMD EPYC), summing to 3.1 min.", "Together these used 6.2 vCPU-hours."]}}